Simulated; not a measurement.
{"formula": "BaCaMnSe3", "space_group": "Cmcm", "property": "orbital make-up of the electronic states", "method": {"name": "r²SCAN+rVV10, with Löwdin's projections of the states", "program": "our DFT code", "known_error": "In our tests on 61 crystals, our DFT code and VASP agreed within 0.05 eV on a centre and 1 point on a share nine times in ten, but another choice of orbitals often changes a share by 10 to 60% of itself, and typically moves a centre by 0.1 eV, or by 0.3 for an early metal's d and 0.7 for a metal's p."}, "notes": ["Our DFT code projects the states on free atoms' orbitals, made orthogonal by Löwdin's method, and our own script averages over energy, so counts and shares are approximate.", "A shell's centre is the mean energy of the middle 80% of its filled states, over all its element's atoms, and its marks are the means around their 10% and 90% points. Its count includes its share of the bonds, so a formally empty shell has one too.", "Energies are from the valence-band top, and states are counted down to −12 eV, or −17 for Ba 5p and Se 4p. A shell may have gaps between its marks, so its centre is a mean and needn't be a level. Weight in a distant band can pull a mark far out, and the centre too.", "The shares of the highest filled and the lowest empty state are means over any states that are degenerate with them. Those within 0.3 eV can differ, since a flatter band nearby can outweigh that state.", "The rest of the states lies in shells that aren't named, such as most elements' outer s, or in no orbital, as between the atoms. Most metals' empty p shells aren't projected on, so their neighbours' counts and shares take in part of that weight.", "The empty d shells of Ba and Ca are projected on for the shares, and not for the counts.", "The d shells of Ba and Ca are wide enough to take in part of the neighbours' states, so their weight in the filled states can be too high.", "These states are calculated without spin–orbit coupling, which would split Ba 5p and Se 4p.", "The remaining notes are on the crystal's structure and ground state.", "Without a U, the gap in r²SCAN+rVV10 of a compound with moments on an open d shell can be several times too narrow.", "r²SCAN+rVV10 can choose the wrong magnetic order, or give one to a crystal that really has none."], "values": {"filled_shells": {"Ba 5p": {"electrons_per_atom": 6.0, "centre_eV": -12.58, "lower_mark_eV": -13.2, "upper_mark_eV": -11.6}, "Mn 3d": {"electrons_per_atom": 5.4, "centre_eV": -2.47, "lower_mark_eV": -3.5, "upper_mark_eV": -0.5}, "Se 4p": {"electrons_per_atom": 5.3, "centre_eV": -1.83, "lower_mark_eV": -3.5, "upper_mark_eV": -0.5}}, "shares_within_0.3_eV_of_the_valence_band_top_percent": {"Se 4p": 67, "Mn 3d": 23, "Ca 3d": 4, "Ba 5d": 3, "the rest": 3}, "shares_within_0.3_eV_of_the_conduction_band_bottom_percent": {"Ba 5d": 41, "Mn 3d": 32, "Ca 3d": 14, "Se 4p": 3, "the rest": 11}, "shares_of_the_highest_filled_state_percent": {"Se 4p": 69, "Mn 3d": 22, "Ba 5d": 4, "Ca 3d": 2, "the rest": 3}, "shares_of_the_lowest_empty_state_percent": {"Ba 5d": 46, "Mn 3d": 27, "Ca 3d": 16, "Se 4p": 1, "the rest": 10}}, "structure": {"cell": {"a": 4.281, "b": 14.117, "c": 10.916}, "sites": [["Ba", "4c", 0, 0.2519, 0.25], ["Ca", "4a", 0, 0, 0], ["Mn", "4c", 0, 0.5313, 0.25], ["Se", "4c", 0, 0.9307, 0.25], ["Se", "8f", 0, 0.3635, 0.5675]], "relaxed_in": "r²SCAN+rVV10", "starting_structure": "a calculated one from the Open Quantum Materials Database"}, "ground_state": {"method": "r²SCAN+rVV10", "program": "our DFT code", "energy_above_hull_meV_per_atom": 24, "magnetic_order": "antiferromagnetic"}, "notes_on_the_results": {"notes": ["The highest energy at which Ba 5p holds most of the states is −12.34 eV, with no empty range between that and the next filled states."]}, "run_times": {"this_property": ["Our DFT code, r²SCAN+rVV10 single point with density of states, 2 runs (24 atoms, 36 k-points, 280-point k-mesh for the density of states, spin-polarised): 2.4 to 2.5 min each on 16 vCPUs (AMD EPYC).", "Of these, the runs added for the analysis of the shells (methods run: r²SCAN+rVV10) used 41 vCPU-minutes.", "Of these, the runs added for the analysis of the band edges (methods run: r²SCAN+rVV10) used 39 vCPU-minutes.", "A calculation may also rest on runs that weren't added for it."]}}